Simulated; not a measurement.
{"film": "amorphous Ga–Zn oxide (Ga:Zn = 1:2)", "defect": "one H in an oxygen vacancy", "method": "Plane-wave PAW DFT in VASP 6.6.1, with the potentials In_d, Ga_d_GW, Zn, O and H, at 450 eV, in a periodic amorphous cell of about 72 metal atoms, made self-consistent at the one k-point (¼, ¼, ¼). Each run begins with a rough one in PBEsol, which in a charged cell gives a BRMIX warning, as it starts from neutral atoms. Every run is a single point at a structure that r²SCAN relaxed in our DFT code, in a cell that a learned potential had quenched. A defect's structure is a minimum from a search about one site. It needn't be the lowest there, nor its charge the stable one. The cell has one defect for about 100 O, and a uniform background cancels any charge. Its O are matched to the perfect film's by the least movement, which also names any vacant site, and a distance from the defect is from the nearest of that site and its H. r²SCAN and LAK are meta-GGAs, and HSE06 is a screened hybrid. A hyperfine coupling, as ESR or ENDOR sees it, is between the cell's one unpaired electron and a nucleus, with the atoms at rest, scalar relativity and no spin–orbit coupling. It has an isotropic (Fermi contact) part and a dipolar one, and its principal values include both. The core's polarisation is included for O, and left out for the metals. The nuclear g-factors are 5.586 for ¹H, −0.758 for ¹⁷O, 1.231 for ¹¹⁵In, 1.344 for ⁶⁹Ga and 0.350 for ⁶⁷Zn, from PySCF's table. An atom's spin is that within its own sphere, so the atoms' spins add up to less than one, and H's small sphere holds only about 37% of a neutral H atom's. The spread is the share of the atoms over which the spin lies, by the participation ratio of their spins' sizes. The pattern's standard deviation is that in field of all the ESR lines together, resolved splittings included, from the couplings of all the cell's In, Ga and H, taken as those isotopes, over all directions, at a g of 2 and in a much greater field. It isn't one line's width, and where one nucleus gives most of it, ESR may see separate lines. In, Ga and Zn count as bonded to O within 2.65, 2.35 and 2.5 Å, and to H within 2.45, 2.2 and 2.25, and H to O within 1.3.", "film's_making": "The film is modelled by 7 cubic, periodic and stoichiometric cells of 156 atoms, with no surface and no hydrogen of their own. A learned potential cooled each from a melt, at 30 K/ps from 1,900 to 700 K, at no pressure. Most compositions were cooled more slowly, but those like this one then tend to crystallise. 1 more of this film's cells was dropped for beginning to crystallise. r²SCAN relaxed the cells to zero pressure, though a cube keeps a shear stress of about 1 GPa, and aged them: it put a vacancy (neutral, and +2) or a proton at each O, or a hydride beside each metal atom, relaxed, undid that and relaxed again, and kept any form that was over 0.04 eV lower with no O–O or metal–metal bond. A wider search can still find lower ones. A sputtered or ALD film isn't made so, and its structure may differ.", "known_errors": "Such a form is almost never the stable one, and many sites have none. Of about 2,100, 99% lay over the mean of the two neighbouring charges in HSE06, and a neutral H atom by 1.7 to 3.2 eV. In eight small radicals in r²SCAN, each element's largest principal values were on average within 3% of those of PySCF with all electrons. In another, whose spin lies in a p orbital of O, r²SCAN's isotropic part there was 50% too large, and HSE06's 4%. At a Zn with spin in its d shell, the core's term that is left out can exceed the isotropic coupling. In six defects' cells in r²SCAN, four k-points moved the largest isotropic coupling by at most 3%, though in three the gap closed, so a larger cell, which wasn't tried, might not hold the electron so. LAK's and HSE06's values are at r²SCAN's structure, and would differ at their own. No second code has repeated a film.", "lab_check": "Against the largest principal values at ten nuclei, of interstitial Zn in ZnSe, H in CaF₂, muonium in MgO and the radicals ZnH, GaO and InO, HSE06's median miss was 5%, with eight within 30%, which passes our bars of 15% and three quarters. r²SCAN's was 5%, and LAK's 6%. But the only Ga and In among them, in GaO and InO, were 46 and 68% too small in HSE06, 30 and 44% in r²SCAN, and 10 and 12% in LAK. We found no measured coupling of a vacancy, or in a film.", "series": "Hyperfine couplings: single H atoms in oxygen vacancies in amorphous Ga–Zn oxide (Ga:Zn = 1:2)", "cell": {"name": "cell 7, site 140", "atoms_with_no_defect": "Ga24 Zn48 O84", "side_Å": 12.62, "film's_density_g/cm³": 5.14}, "charge": "0", "hydrogen_is": "H on metal", "metals_about_the_vacant_site_in_the_perfect_film": "GaZn2", "atoms_within_4_Å_of_the_defect_or_described_below,_by_their_numbers_in_this_cell,_xyz_in_Å": "the vacant site: 0.38 0.31 -0.17; H 155: 0.00 0.00 0.00; Ga 9: -1.15 1.23 0.11; Zn 25: 1.04 -0.85 1.12; Zn 71: 1.61 1.14 -1.67; O 112: 1.61 2.10 0.01; O 82: -1.16 1.65 1.87; O 145: 2.52 -0.63 -1.82; O 113: -2.84 0.50 -0.03; O 143: 0.17 0.79 -3.02; O 126: -1.70 -1.35 -1.95; O 140: 1.64 -2.50 0.26; O 105: -1.24 2.75 -0.92; Zn 24: 0.59 2.60 1.82; O 115: 2.80 -0.18 1.80; Ga 2: -0.40 -1.01 -3.18; O 89: 0.72 -1.34 3.02; Ga 15: 2.04 -2.47 -1.53; O 131: -2.46 -1.19 2.32; Ga 1: -3.18 -0.30 -1.65; Zn 27: -1.31 2.20 -2.75; Zn 65: -1.28 -3.16 -1.58; O 95: 0.65 -2.51 -2.75; Ga 0: -3.43 0.22 1.78; O 87: -1.16 -3.70 0.20; Zn 45: 1.78 0.17 3.54; Zn 59: 0.49 -3.77 1.20; Zn 63: 2.72 2.88 -3.40; Ga 13: 2.59 3.65 0.12; O 86: 1.68 4.25 -4.12", "about_this_form": ["A wider search in r²SCAN has since found a lower form at this site and charge."], "electrons": "one more than O²⁻, OH⁻, H⁻ and H₂ need", "spin's_spread": {"r²SCAN": 0.043, "LAK": 0.043, "HSE06": 0.036}, "atom_with_the_most_spin_in_its_sphere": {"r²SCAN": "Zn 63", "LAK": "Zn 63", "HSE06": "Zn 63"}, "nuclei,_which_are_any_H_and_the_atoms_with_the_most_spin_or_contact_density": [{"nucleus": "¹H of atom 155", "neighbours_(and_how_many_O_each_metal_has)": "Ga at 1.69 Å (3 O), Zn at 1.75 Å (3 O); nearest O at 2.65 and 2.75 Å", "spin_in_s,_p_and_d": {"r²SCAN": "0.000 0.000 0.000", "LAK": "0.000 0.000 0.000", "HSE06": "0.000 0.000 0.000"}, "isotropic_coupling_MHz": {"r²SCAN": -0.5, "LAK": -0.7, "HSE06": -0.3}, "principal_values_MHz": {"r²SCAN": [-1.1, 1.1, -1.6], "LAK": [0.9, -1.3, -1.8], "HSE06": [-0.9, -1.3, 1.4]}}, {"nucleus": "⁶⁷Zn of atom 63", "neighbours": "O at 1.86 and 1.98 Å; nearest metal Zn at 2.69 Å", "from_the_defect_Å": 4.74, "in_the_perfect_film": "O at 1.84, 1.86 and 2.01 Å; nearest metal Ga at 3.08 Å", "moved_from_there_Å": 0.29, "spin_in_s,_p_and_d": {"r²SCAN": "0.119 0.078 0.001", "LAK": "0.126 0.082 -0.002", "HSE06": "0.126 0.079 0.002"}, "isotropic_coupling_MHz": {"r²SCAN": 547, "LAK": 556, "HSE06": 561}, "principal_values_MHz": {"r²SCAN": [534, 538, 571], "LAK": [542, 545, 580], "HSE06": [548, 551, 586]}}, {"nucleus": "⁶⁷Zn of atom 71", "neighbours": "O at 1.93, 1.99 and 2.01 Å; nearest metal Zn at 2.69 Å", "from_the_defect_Å": 2.11, "in_the_perfect_film": "O at 1.93, 1.94, 2.01 and 2.02 Å; nearest metal Zn at 3.10 Å", "moved_from_there_Å": 0.35, "spin_in_s,_p_and_d": {"r²SCAN": "0.024 0.040 0.022", "LAK": "0.023 0.040 0.021", "HSE06": "0.029 0.043 0.019"}, "isotropic_coupling_MHz": {"r²SCAN": 105, "LAK": 94, "HSE06": 120}, "principal_values_MHz": {"r²SCAN": [93, 98, 124], "LAK": [82, 87, 114], "HSE06": [108, 113, 139]}}, {"nucleus": "¹⁷O of atom 112", "neighbours_(and_how_many_O_each_metal_has)": "Ga at 1.84 Å (4 O), Zn at 1.93 Å (3 O), Zn at 2.14 Å (4 O)", "from_the_defect_Å": 2.18, "in_the_perfect_film": "Zn at 1.86 Å (3 O), Ga at 1.87 Å (4 O), Zn at 1.94 Å (4 O)", "moved_from_there_Å": 1.99, "spin_in_s,_p_and_d": {"r²SCAN": "0.004 0.053 0.000", "LAK": "0.004 0.055 0.000", "HSE06": "0.004 0.049 0.000"}, "isotropic_coupling_MHz": {"r²SCAN": -34.9, "LAK": -36.4, "HSE06": -35.2}, "principal_values_MHz": {"r²SCAN": [-24.5, -24.8, -55.5], "LAK": [-26.4, -26.7, -56.2], "HSE06": [-25.2, -25.5, -54.9]}}, {"nucleus": "¹⁷O of atom 86", "neighbours_(and_how_many_O_each_metal_has)": "Ga at 1.81 Å (4 O), Zn at 1.86 Å (2 O), Zn at 1.96 Å (4 O)", "from_the_defect_Å": 5.73, "in_the_perfect_film": "Ga at 1.80 Å (4 O), Zn at 1.84 Å (3 O), Zn at 1.95 Å (4 O)", "moved_from_there_Å": 0.21, "spin_in_s,_p_and_d": {"r²SCAN": "0.005 0.048 0.000", "LAK": "0.005 0.052 0.000", "HSE06": "0.005 0.044 0.000"}, "isotropic_coupling_MHz": {"r²SCAN": -40.2, "LAK": -43.0, "HSE06": -40.6}, "principal_values_MHz": {"r²SCAN": [-30.0, -30.5, -60.3], "LAK": [-32.8, -33.1, -62.9], "HSE06": [-31.1, -31.5, -59.1]}}, {"nucleus": "⁶⁷Zn of atom 24", "neighbours": "O at 1.94, 1.94, 1.99 and 2.14 Å; nearest metal Ga at 2.80 Å", "from_the_defect_Å": 3.04, "in_the_perfect_film": "O at 1.92, 1.95, 1.96 and 2.00 Å; nearest metal Ga at 2.89 Å", "moved_from_there_Å": 0.28, "spin_in_s,_p_and_d": {"r²SCAN": "0.002 0.003 0.002", "LAK": "0.002 0.003 0.002", "HSE06": "0.002 0.003 0.001"}, "isotropic_coupling_MHz": {"r²SCAN": 9.6, "LAK": 8.6, "HSE06": 8.6}, "principal_values_MHz": {"r²SCAN": [8.6, 8.9, 11.3], "LAK": [7.5, 7.9, 10.3], "HSE06": [7.8, 8.0, 10.1]}}, {"nucleus": "⁶⁹Ga of atom 13", "neighbours": "O at 1.81, 1.84, 1.89 and 1.95 Å; nearest metal Zn at 2.79 Å", "from_the_defect_Å": 4.02, "in_the_perfect_film": "O at 1.81, 1.81, 1.87 and 1.88 Å; nearest metal Ga at 3.04 Å", "moved_from_there_Å": 0.39, "spin_in_s,_p_and_d": {"r²SCAN": "-0.001 -0.002 0.001", "LAK": "-0.002 -0.003 0.001", "HSE06": "-0.001 -0.002 0.001"}, "isotropic_coupling_MHz": {"r²SCAN": -25.8, "LAK": -30.1, "HSE06": -26.6}, "principal_values_MHz": {"r²SCAN": [-24.7, -25.8, -26.9], "LAK": [-28.8, -29.7, -31.6], "HSE06": [-25.3, -26.8, -27.8]}}], "ESR_pattern's_standard_deviation_mT": {"whole": {"r²SCAN": 1.7, "LAK": 1.8, "HSE06": 1.6}, "without_the_nucleus_that_adds_most": {"r²SCAN": 1.3, "LAK": 1.3, "HSE06": 1.2}}, "run_times": ["r²SCAN single point with spin, and hyperfine couplings, in VASP (156 atoms): 1,263 s on 16 vCPUs (AMD EPYC).", "LAK single point with spin, and hyperfine couplings, in VASP (156 atoms): 1,553 s on 16 vCPUs (AMD EPYC).", "HSE06 single point with spin, and hyperfine couplings, in VASP (156 atoms): 5,029 s on 32 vCPUs (Intel Xeon)."]}